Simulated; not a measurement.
{"formula": "WO2F2", "space_group": "Pmc2_1", "property": "orbital make-up of the electronic states", "method": {"name": "r²SCAN+rVV10, with Löwdin's projections of the states", "program": "our DFT code", "known_error": "In our tests on 61 crystals, our DFT code and VASP agreed within 0.05 eV on a centre and 1 point on a share nine times in ten, but another choice of orbitals often changes a share by 10 to 60% of itself, and typically moves a centre by 0.1 eV, or by 0.3 for an early metal's d and 0.7 for a metal's p."}, "notes": ["Our DFT code projects the states on free atoms' orbitals, made orthogonal by Löwdin's method, and our own script averages over energy, so counts and shares are approximate.", "A shell's centre is the mean energy of the middle 80% of its filled states, over all its element's atoms, and its marks are the means around their 10% and 90% points. Its count includes its share of the bonds, so a formally empty shell has one too.", "What a shell has below the lowest energy that is counted, as in the 2s bands of N, O and F, is left out, so its count can be short.", "Energies are from the valence-band top, and states are counted down to −12 eV. A shell may have gaps between its marks, so its centre is a mean and needn't be a level. Weight in a distant band can pull a mark far out, and the centre too.", "The shares of the highest filled and the lowest empty state are means over any states that are degenerate with them. Those within 0.3 eV can differ, since a flatter band nearby can outweigh that state.", "The rest of the states lies in shells that aren't named, such as most elements' outer s, or in no orbital, as between the atoms. Most metals' empty p shells aren't projected on, so their neighbours' counts and shares take in part of that weight.", "These states are calculated without spin–orbit coupling, which would split W 5d.", "The remaining notes are on the crystal's structure and ground state.", "The gap in r²SCAN+rVV10 is typically 20 to 30% too narrow, by our tests."], "values": {"filled_shells": {"W 5d": {"electrons_per_atom": 2.9, "centre_eV": -4.56, "lower_mark_eV": -6.1, "upper_mark_eV": -2.7}, "O 2p": {"electrons_per_atom": 4.8, "centre_eV": -2.65, "lower_mark_eV": -5.6, "upper_mark_eV": -0.9}, "F 2p": {"electrons_per_atom": 5.4, "centre_eV": -3.2, "lower_mark_eV": -5.1, "upper_mark_eV": -1.6}}, "shares_within_0.3_eV_of_the_valence_band_top_percent": {"O 2p": 99, "the rest": 1}, "shares_within_0.3_eV_of_the_conduction_band_bottom_percent": {"W 5d": 72, "O 2p": 24, "F 2p": 1, "the rest": 3}, "shares_of_the_highest_filled_state_percent": {"O 2p": 99, "the rest": 1}, "shares_of_the_lowest_empty_state_percent": {"W 5d": 73, "O 2p": 24, "F 2p": 1, "the rest": 2}}, "structure": {"cell": {"a": 6.459, "b": 3.878, "c": 7.67}, "sites": [["W", "2a", 0, 0.0539, 0], ["O", "2a", 0, 0.0052, 0.2284], ["O", "2a", 0, 0.496, 0.481], ["F", "4c", 0.2798, 0.0186, 0.4654]], "relaxed_in": "r²SCAN+rVV10", "starting_structure": "a calculated one from the Materials Project"}, "ground_state": {"method": "r²SCAN+rVV10", "program": "our DFT code", "energy_above_hull_meV_per_atom": 60, "magnetic_order": "none"}, "notes_on_the_results": {"notes": ["The remaining notes are on the crystal's structure and ground state.", "The crystal lies 60 meV per atom above another structure of this formula, one from the Materials Project in space group Cmcm."]}, "run_times": {"this_property": ["Our DFT code, r²SCAN+rVV10 single point with density of states (10 atoms, 112 k-points, 1,008-point k-mesh for the density of states): 23 s on 16 vCPUs (AMD EPYC)."]}}